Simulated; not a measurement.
{"formula": "AlV3O9", "space_group": "C2/c", "property": "point defect", "of": {"defect": "Al on V's site", "site": ["V", "4e", 0, 0.4858, 0.25]}, "method": {"name": "r²SCAN supercell at one k-point, searched from several starting structures in PBEsol, relaxed in VASP, given its energies by single points in our DFT code, corrected for its size, and set against HSE06's band edges", "program": "VASP 6.6.1 for the supercells' structures, with our DFT code for their energies, our DFT code for the band edges and the permittivity, and pydefect 0.10.1 for the correction", "known_error": "This sort of defect wasn't checked systematically, but donors' levels deeper than 0.1 eV were 0.4 eV from measured ones on average, and anion vacancies' 0.6 eV; formation energies were 0.5 eV off for Schottky and Frenkel pairs, nearly all in halides, and a like calculation of neutral oxygen vacancies was 0.8 eV off. All those tests but the oxygen vacancies' had VASP's energies for the supercells, and not our DFT code's. The cells weren't relaxed again in our DFT code, which would usually change the energies only slightly. A capture's relaxation and emission peak are more sensitive to that."}, "notes": ["O₂ is taken as no richer than at 1000 K and 1 bar, and all else is at 0 K.", "Only the nearest neighbours are listed, so longer bonds may be left out. In such a compound of V, HSE06's gap may be too wide as well as too narrow, and the levels' depths err with it. The edges' error also passes into the formation energies of charged states, and of those with a shallow or localised carrier.", "The remaining notes are on the crystal's structure and ground state.", "In our tests on thirteen oxides of pentavalent V, the gap in r²SCAN was from 13% narrower than the measured one to 30% wider, and more often wider."], "structure": {"cell": {"a": 13.834, "b": 6.854, "c": 9.838, "beta": 125.85}, "sites": [["Al", "4c", 0.25, 0.25, 0], ["V", "4e", 0, 0.4858, 0.25], ["V", "8f", 0.1248, 0.1031, 0.1823], ["O", "4a", 0, 0, 0], ["O", "8f", 0.0734, 0.3337, 0.1939], ["O", "8f", 0.1033, 0.3762, 0.9076], ["O", "8f", 0.1693, 0.0355, 0.8476], ["O", "8f", 0.2333, 0.1294, 0.1586]], "relaxed_in": "r²SCAN", "starting_structure": "a calculated one from the Alexandria database"}, "values": {"host_band_gap_eV": 3.9, "stable_charges": null, "transition_levels": [{"charges": "+1/-1", "above_valence_band_eV": null, "below_conduction_band_eV": null}, {"charges": "-1/-2", "above_valence_band_eV": 2.7, "below_conduction_band_eV": 1.2}], "formation_energy_with_fermi_level_at_valence_band_top_eV": {"+1": 3.01, "0": 4.46, "-1": 5.76, "-2": 8.46}, "formation_energy_with_fermi_level_in_mid_gap_eV": 3.81, "growth_for_these_energies": {"favours_the_defect": "most", "chemical_potentials_from_elements_at_0_K_eV": {"Al": -6.83, "V": -5.92}, "in_equilibrium_with": ["the phases into which the crystal would decompose, in its place", "O₂ gas at 1000 K and 1 bar", "solid AlVO₄ from the Materials Project", "solid V₂O₅ from our own calculations"]}, "opposite_growth": {"chemical_potentials_from_elements_at_0_K_eV": {"Al": -6.37, "V": -5.16}, "in_equilibrium_with": ["the phases into which the crystal would decompose, in its place", "solid AlVO₄ from the Materials Project", "solid V₂O₅ from our own calculations", "solid V₆O₁₃ from the Materials Project"], "adds_to_formation_energy_eV": 0.3}, "unpaired_electrons": {"+1": 1, "-1": 1, "-2": 0}}, "ground_state": {"method": "r²SCAN", "program": "our DFT code", "energy_above_hull_meV_per_atom": 7, "magnetic_order": "none"}, "notes_on_the_results": {"notes": ["Charges from +2 to −2 were calculated, in a supercell of 78 atoms whose images lie 9.8 Å apart. There, at one mean-value k-point, away from Γ, VASP relaxed 18 defect structures with PBEsol, and then, with r²SCAN, the best at each charge that the defect held. A relaxation stops, often at its first step in the second functional, once it is predicted to gain under 4 meV more in the first or 8 meV in the second, and that gain is counted. One that runs out of steps may have up to 50 meV left. The size correction (after Kumagai and Oba) uses a static permittivity of 8.2 to 9.3 by axis. Of two sites it is on the one that is lowest at a charge of −2, by 0.10 eV in PBEsol. Its other charges were started only there, and on another site its levels may differ.", "Aligned by the mean electrostatic potential, HSE06's valence-band top lies 0.72 eV below r²SCAN's, and its conduction-band bottom 0.48 eV above r²SCAN's, whose gap is 2.70 eV with the supercell's settings. Unless it is said below, a deep level stays put while those edges move, so its depth changes by that edge's shift.", "The formation energies and levels are from single points in our DFT code with r²SCAN, at the same k-point, on the structures that VASP relaxed: the perfect cell's and the defect's at charges of +2, +1, 0, −1 and −2. The elements' energies are our DFT code's too, as the chemical potentials are. The structures, the spins, the orbitals that decide which states count and the relaxation that follows a capture are VASP's. So are r²SCAN's own gap and band edges above, and the energy by which the perfect crystal traps a carrier, which therefore compares only roughly with the energies here.", "At a charge of −2, it has 4 O at 1.70 to 1.82 Å, where V had 4 O at 1.66 to 1.75 Å. At a charge of −1, with one unpaired electron and 84% of the atoms' spin on two O, it has 4 O at 1.73 to 1.76 Å, where V had 4 O at 1.66 to 1.75 Å. At a charge of +1, with one unpaired electron and 85% of the atoms' spin on two O, it has 4 O at 1.67 to 1.86 Å, where V had 4 O at 1.66 to 1.75 Å, and lies 0.4 Å off the site, and one O atom has moved 1.3 Å off its site, and two O have formed a bond of 1.39 Å.", "These energies put the crystal 7 meV per atom above its competing phases of other formulas, which is within the functional's error, so it is taken as level with them, which narrows the chemical potentials' range or fixes them.", "With two or more holes, this defect may have a lower structure than the search found, since two O atoms can then bond, and not every pair was tried. So the values that this is likeliest to change aren't given, and the others are for the structures that were found."]}, "run_times": {"this_property": ["Our DFT code, r²SCAN single point, 7 runs: from 6 s (26 atoms, 30 k-points) to 97 s (78 atoms, 1 k-point, spin-polarised, charged cell) on 4 vCPUs, summing to 4.9 min.", "Our DFT code, HSE06 single point with band energies (26 atoms, 30 k-points, bands at 2 k-points): 2.6 min on 16 vCPUs (AMD EPYC).", "Our DFT code, r²SCAN single point with band energies (26 atoms, 60 k-points, bands at 4 k-points): 9 s on 16 vCPUs (AMD EPYC).", "Our DFT code, r²SCAN DFPT Γ-point phonons, permittivity and Born charges with their ground state (26 atoms, 45 k-points, further k-points of its own for the field's response): 61 s on 16 vCPUs (AMD EPYC).", "pydefect, finite-size charge corrections, 19 runs: 2 to 3 s each on 4 vCPUs, summing to 44 s.", "Its runs, timed or not, include those on the perfect crystal, and any on an element, but not those behind its hull of competing phases."]}}